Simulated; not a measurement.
{"formula": "MgFeSn2O6", "space_group": "P1", "property": "band gap and magnetic moments under pressure", "method": {"name": "r²SCAN+U (U = 2.5 eV on Fe), from cells of slightly less and more volume with the shape and atoms relaxed, at 0 K", "program": "dft", "known_error": "In our tests of r²SCAN on nine mostly stiff crystals without moments, the gap's dE/d ln V was on average 1.0 eV from the measured one and its dE/dP 7 meV per GPa, though a soft crystal's error per GPa can be many times that, and those tests say nothing of a magnet's slopes."}, "notes": ["The slopes leave out spin–orbit coupling, which can change them.", "The remaining notes are on the crystal's structure and ground state.", "In our tests on oxides, the gap in r²SCAN with a U missed measured ones by 0.5 eV on average, and was about as often too wide as too narrow.", "r²SCAN+U can choose the wrong magnetic order, or give one to a crystal that really has none.", "With a U, an order of the d orbitals can distort a crystal far more than it really does."], "caution": "The crystal's structure or ground state is in some doubt; see the notes after the results.", "values": {"gap_slope_with_pressure_meV_per_GPa": 9.3, "gap_slope_with_log_volume_eV": -1.48, "least_direct_gap_slope_with_log_volume_eV": -1.62, "log_moment_slope_with_log_volume": 0.0, "hydrostatic_bulk_modulus_GPa": 158}, "structure": {"cell": {"a": 5.282, "b": 5.307, "c": 5.604, "alpha": 91.1, "beta": 117.22, "gamma": 119.67}, "sites": [["Mg", "1a", 0, 0, 0], ["Fe", "1a", 0.4304, 0.7117, 0.1499], ["Sn", "1a", 0.0122, 0.502, 0.5197], ["Sn", "1a", 0.4173, 0.2048, 0.6265], ["O", "1a", 0.203, 0.794, 0.3222], ["O", "1a", 0.2095, 0.9077, 0.8096], ["O", "1a", 0.509, 0.5988, 0.818], ["O", "1a", 0.5222, 0.3908, 0.3256], ["O", "1a", 0.8978, 0.294, 0.8095], ["O", "1a", 0.9319, 0.1187, 0.3252]], "relaxed_in": "r²SCAN+U (U = 2.5 eV on Fe)", "starting_structure": "a calculated one, made by putting other elements into a structure from the Materials Project or the Crystallography Open Database and relaxing it with the learned potential PET-OMat"}, "ground_state": {"method": "r²SCAN+U", "program": "dft", "energy_above_hull_meV_per_atom": 19, "band_gap_eV": 1.17, "band_gap_with_spin_orbit_eV": 1.18, "magnetic_order": "antiferromagnetic"}, "notes_on_the_results": {"notes": ["With 2% less and more volume (steps of 0.02 in ln V), and the shape and atoms relaxed, in the same magnetic order, the pressure changes by +3.31 and −3.02 GPa, which is a bulk modulus of 158 GPa. Each 1% of volume changes a by 0.22%, b by 0.26% and c by 0.38%, and the angles too.", "The r²SCAN+U gap changes by +29 meV when squeezed and by −30 meV when stretched, so dE/d ln V is −1.48 eV and dE/dP is 9.3 meV per GPa.", "The least direct gap changes by +35 meV when squeezed and by −30 meV when stretched, so its dE/d ln V is −1.62 eV and its dE/dP is 10.2 meV per GPa.", "The integral of the spin density's size, which is 0.40 μB per atom, changes by −0.01% when squeezed and by +0.01% when stretched, so d ln m/d ln V is 0.00.", "The remaining notes are on the crystal's structure and ground state.", "The crystal's relaxation began in space group R3 with 10 atoms in the primitive cell, and didn't keep that symmetry.", "The lowest calculated mixture of competing phases rests on the fitted energy of Fe, with which that metal's compounds are usually off by 0.1 eV for each of its atoms, and seldom by over 0.3. Alloys and other metal-rich compounds of Fe are left out in r²SCAN+U, and one of them might lower the mixture."]}, "run_times": {"this_property": ["r²SCAN+U relaxation in a fixed cell, 11 runs (20 atoms, 168 k-points, spin-polarised): from 81 s (2 steps) to 3.0 min (4 steps) on 16 vCPUs (AMD EPYC), summing to 25 min.", "r²SCAN+U single point with band energies, 3 runs (20 atoms, 168 k-points, spin-polarised): from 36 s (bands at 53 k-points) to 76 s (bands at 52 k-points) on 16 vCPUs (AMD EPYC), summing to 2.8 min.", "Together these used 7.5 vCPU-hours."]}}